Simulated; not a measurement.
{"material": "amorphous Al₆₅Y₃₅ oxide", "family": "amorphous high-κ oxides", "design": {"base": "Al", "second": "Y", "second_percent": 35, "third": null, "third_percent": 0, "fourth": null, "fourth_percent": 0, "nitrogen": 0}, "nominal_atomic_percent": {"Al": 26.0, "O": 60.0, "Y": 14.0}, "method": "One cell of this glass, which learned potentials quenched from the melt and DFT then relaxed. One cell's values scatter about the glass's. Springs kept the hot anions from pairing. So fast a quench leaves more disorder than a real glass has, and the composition may really crystallise or unmix. VASP then calculated the cells in r²SCAN+rVV10 at one k-point, without spin. A cell counts as relaxed if no force is over 0.15 eV/Å. A learned potential proposes how the ions follow a strain or a field, and directions in which it slides are pinned. That can leave one cell's modulus a fifth too high. The moduli are Voigt's averages, an upper bound. Neighbours are counted within 1.32 times the cation's usual distance to its three nearest anions, and their means are over the cations. The mean bond length averages each kind of bond's median. The formation energy is from the elements' crystals and molecules, whose runs had their own cutoff and k-meshes, with no correction. The electrons' responses are plain r²SCAN's. The spectrum is of independent electrons on a finer mesh, with the empty bands raised by HSE06's shift. Tauc's line is fitted where α is 30,000 to 200,000 per cm, and no gap is given where it ends well below the cells' lowest transitions. The index is at 633 nm, from ε∞ in a finite field, with that spectrum's dispersion.", "check_against_measurements": {"summary": "Against measurements on dense films and bulk glasses of oxides and oxynitrides, this method's mean error, and its root-mean-square error in a change, were: density 1% low and 5% (45 cases); Young's modulus 18% low and 21% (29 cases); index 1% high and 3% (34 cases); dielectric constant κ 3% low and 37% (76 cases); Tauc gap 13% low and 23% (31 cases, and 1 with no value). Over amorphous materials of all sorts, they were 1% high and 2% for 50 bond lengths, and 1% high and 13% for 53 coordination numbers. No formation energy or thermal conductivity was compared.", "properties": {"density": {"bar": "met", "least_change_taken_as_resolved": "12%"}, "Young's modulus": {"bar": "missed, with an error in a change of 21% (23% among films), against a bar of 11% and 64% for predicting no change", "least_change_taken_as_resolved": "26%"}, "refractive index": {"bar": "missed, with an error in a change of 4.1% among films, against a bar of 3.5% and 19% for predicting no change", "least_change_taken_as_resolved": "7%"}, "dielectric constant κ": {"bar": "missed, with an error in a change of 37% (45% among films), against a bar of 15% and 90% for predicting no change", "least_change_taken_as_resolved": "57%"}, "Tauc gap": {"bar": "missed, with an error in a change of 23%, against a bar of 9% and 39% for predicting no change", "least_change_taken_as_resolved": "26%"}, "mean bond length": {"bar": "missed, with an error in a change of 2.7% among films, against a bar of 2% and 22% for predicting no change", "least_change_taken_as_resolved": "4%"}, "mean coordination number": {"bar": "missed, with an error in a change of 13% (15% among films), against a bar of 10% and 69% for predicting no change", "least_change_taken_as_resolved": "17%"}}}, "atoms_in_the_cell": {"Al": 26, "O": 60, "Y": 14}, "density_g_per_cm3": 3.909, "youngs_modulus_gpa": 124.691, "mean_coordination": 4.95, "mean_bond_length_angstrom": 1.999, "formation_energy_ev_per_atom": -3.466, "static_dielectric_constant": 11.783, "refractive_index": 1.782, "tauc_gap_ev": 5.608, "bulk_modulus_gpa": 105.258, "shear_modulus_gpa": 47.864, "electronic_dielectric_constant": 3.114, "hse06_gap_between_levels_at_gamma_ev": 5.195, "failures": [], "structure_from_the_learned_potential": {"cubic_cell_side_angstrom": 10.741, "positions_angstrom": {"Al": [[5.314, 0.349, 8.089], [9.699, 0.557, 1.4], [7.692, 9.105, 1.561], [2.939, 10.537, 6.334], [5.381, 1.699, 5.0], [6.614, 6.389, 0.636], [8.453, 4.662, 1.911], [8.978, 1.926, 9.373], [10.123, 4.17, 5.111], [4.388, 3.363, 7.51], [4.567, 7.906, 6.163], [3.435, 8.593, 8.69], [10.514, 7.052, 4.357], [4.005, 2.234, 10.2], [0.582, 9.915, 8.109], [6.337, 3.889, 9.812], [9.161, 8.83, 6.042], [7.71, 6.871, 3.687], [1.14, 6.92, 9.298], [2.197, 5.327, 3.322], [5.55, 9.356, 3.39], [8.389, 2.53, 3.391], [4.683, 6.3, 8.868], [6.863, 10.001, 5.69], [5.224, 10.064, 0.016], [7.984, 6.002, 6.345]], "O": [[3.05, 8.848, 5.785], [3.764, 10.237, 7.907], [0.655, 0.413, 9.306], [2.673, 3.557, 7.403], [0.556, 1.277, 1.207], [6.843, 5.957, 4.976], [6.216, 10.273, 9.331], [8.689, 1.023, 0.057], [4.19, 0.756, 0.432], [9.372, 9.536, 1.479], [2.961, 6.685, 8.664], [6.278, 10.194, 1.432], [9.828, 5.002, 0.872], [5.269, 3.143, 0.239], [1.263, 0.181, 6.776], [3.791, 5.812, 2.706], [8.834, 4.413, 6.352], [6.207, 0.666, 6.593], [8.938, 7.179, 5.408], [4.713, 1.96, 8.579], [10.061, 7.358, 9.826], [7.079, 5.826, 2.28], [4.971, 7.855, 7.95], [1.567, 6.386, 0.219], [9.357, 6.853, 3.0], [7.391, 7.923, 0.291], [9.902, 9.119, 7.609], [4.173, 6.242, 5.966], [0.545, 5.647, 8.217], [1.538, 8.954, 1.439], [9.37, 1.163, 3.049], [1.608, 0.357, 3.897], [0.048, 8.779, 4.884], [7.386, 5.06, 10.56], [5.416, 3.251, 6.119], [1.605, 3.853, 2.582], [7.881, 6.398, 8.042], [9.24, 4.076, 3.556], [7.522, 2.936, 8.945], [7.579, 3.07, 1.931], [2.323, 2.53, 10.093], [7.227, 2.297, 4.631], [5.854, 0.276, 3.919], [5.19, 4.622, 8.567], [5.616, 8.835, 5.135], [10.269, 3.166, 9.51], [0.366, 5.601, 5.214], [0.282, 2.672, 5.421], [9.381, 1.496, 7.666], [7.075, 8.419, 3.078], [1.63, 8.688, 8.824], [3.716, 1.169, 5.604], [2.778, 4.48, 4.78], [1.29, 6.882, 3.214], [7.497, 8.871, 6.895], [4.642, 2.658, 3.547], [4.061, 8.816, 2.698], [3.873, 8.992, 10.384], [5.042, 6.473, 10.608], [8.53, 10.255, 5.155]], "Y": [[2.133, 5.528, 6.651], [10.581, 7.433, 1.237], [9.358, 5.248, 9.293], [0.769, 3.424, 0.671], [2.394, 2.402, 4.128], [1.949, 10.703, 0.227], [5.839, 1.732, 1.958], [2.066, 9.027, 3.662], [7.699, 2.539, 6.749], [4.979, 4.883, 4.37], [3.331, 7.308, 1.15], [8.115, 8.481, 8.88], [0.92, 2.248, 8.031], [10.465, 0.484, 4.933]]}}, "structure_relaxed_by_dft": {"cubic_cell_side_angstrom": 10.728, "positions_angstrom": {"Al": [[5.316, 0.348, 8.077], [9.699, 0.572, 1.409], [7.696, 9.102, 1.568], [2.932, 10.518, 6.324], [5.378, 1.694, 5.004], [6.609, 6.387, 0.643], [8.46, 4.684, 1.939], [8.959, 1.92, 9.367], [10.113, 4.169, 5.132], [4.384, 3.354, 7.504], [4.568, 7.885, 6.153], [3.435, 8.588, 8.677], [10.495, 7.037, 4.345], [4.008, 2.232, 10.193], [0.572, 9.89, 8.096], [6.33, 3.896, 9.807], [9.132, 8.822, 6.014], [7.7, 6.864, 3.697], [1.139, 6.903, 9.278], [2.194, 5.315, 3.303], [5.546, 9.343, 3.365], [8.384, 2.54, 3.397], [4.69, 6.295, 8.852], [6.838, 10.013, 5.623], [5.213, 10.053, 0.032], [7.957, 5.992, 6.339]], "O": [[3.044, 8.825, 5.783], [3.76, 10.229, 7.898], [0.638, 0.399, 9.3], [2.671, 3.543, 7.383], [0.569, 1.291, 1.208], [6.828, 5.937, 4.97], [6.207, 10.261, 9.332], [8.667, 1.041, 0.082], [4.191, 0.761, 0.448], [9.373, 9.54, 1.494], [2.965, 6.67, 8.665], [6.264, 10.173, 1.453], [9.816, 5.0, 0.868], [5.265, 3.148, 0.25], [1.259, 0.172, 6.769], [3.785, 5.806, 2.692], [8.82, 4.413, 6.365], [6.196, 0.672, 6.579], [8.906, 7.166, 5.384], [4.716, 1.956, 8.574], [10.056, 7.352, 9.795], [7.063, 5.823, 2.287], [4.969, 7.85, 7.938], [1.554, 6.351, 0.215], [9.34, 6.819, 2.985], [7.406, 7.916, 0.301], [9.886, 9.087, 7.577], [4.177, 6.219, 5.967], [0.549, 5.618, 8.206], [1.531, 8.929, 1.429], [9.367, 1.178, 3.05], [1.617, 0.346, 3.902], [0.035, 8.76, 4.862], [7.379, 5.072, 10.539], [5.406, 3.248, 6.109], [1.61, 3.837, 2.57], [7.848, 6.394, 8.032], [9.238, 4.081, 3.575], [7.511, 2.939, 8.943], [7.579, 3.092, 1.938], [2.323, 2.509, 10.066], [7.218, 2.303, 4.629], [5.886, 0.255, 3.954], [5.181, 4.612, 8.563], [5.601, 8.806, 5.109], [10.251, 3.16, 9.495], [0.359, 5.606, 5.223], [0.275, 2.668, 5.441], [9.35, 1.479, 7.662], [7.073, 8.407, 3.076], [1.629, 8.664, 8.801], [3.715, 1.161, 5.599], [2.767, 4.477, 4.766], [1.282, 6.864, 3.212], [7.471, 8.889, 6.861], [4.643, 2.636, 3.539], [4.054, 8.817, 2.67], [3.861, 8.993, 10.37], [5.042, 6.479, 10.594], [8.519, 10.245, 5.118]], "Y": [[2.135, 5.52, 6.645], [10.559, 7.422, 1.219], [9.341, 5.24, 9.274], [0.781, 3.448, 0.652], [2.392, 2.398, 4.13], [1.945, 10.693, 0.228], [5.852, 1.74, 1.954], [2.062, 9.006, 3.649], [7.679, 2.534, 6.749], [4.973, 4.867, 4.352], [3.312, 7.292, 1.135], [8.083, 8.474, 8.846], [0.922, 2.24, 8.021], [10.454, 0.479, 4.928]]}}, "run_times": ["melt and quench on the learned potential PET-MAD-S 1.6 (with VASP's single points, to correct its pressure), 5 runs (100 atoms): 6,286 to 7,058 s each on 4 vCPUs (AMD EPYC).", "r²SCAN+rVV10 relaxation in VASP, 6 runs (100 atoms): 210 to 749 s each on 16 vCPUs (AMD EPYC, Intel Xeon).", "r²SCAN response to a field in VASP, 4 runs (100 atoms): 878 to 1,642 s each on 16 vCPUs (AMD EPYC, Intel Xeon).", "r²SCAN+rVV10 force constants in VASP, 4 runs (100 atoms): 420 to 761 s each on 16 vCPUs (AMD EPYC, Intel Xeon).", "r²SCAN+rVV10 elastic constants in VASP, 6 runs (100 atoms): 852 to 1,061 s each on 16 vCPUs (AMD EPYC).", "HSE06 levels in VASP, 4 runs (100 atoms): 126 to 232 s each on 16 vCPUs (AMD EPYC, Intel Xeon).", "r²SCAN optical spectrum in VASP, 4 runs (100 atoms): 682 to 845 s each on 16 vCPUs (AMD EPYC).", "melt and quench on the learned potential PET-MAD-S 1.6 (100 atoms): 8,279 s on 4 vCPUs (AMD EPYC)."]}